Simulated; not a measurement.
{"formula": "Ti2GaN", "space_group": "P6_3/mmc", "property": "Raman spectrum", "method": {"name": "harmonic modes at Γ, from force constants by perturbation theory in r²SCAN", "program": "The DFT code, with our own scripts for the modes and their symmetries", "known_error": "In our tests on 8 metals, half of 23 measured Raman lines were met within 2.1%, but three were 13 to 15% off."}, "notes": ["The lines' areas aren't calculated.", "The k-points can move a metal's low modes far: in our tests a denser mesh raised one by half in one metal, and made a large imaginary one real in another."], "caution": "Some of these results are doubtful; see the notes after them.", "values": {"lines_allowed_by_symmetry": 4, "strongest_line_cm-1": null, "strongest_line_percent_of_area": null, "strongest_line_efficiency_1e-9_per_cm_per_sr": null, "total_efficiency_1e-9_per_cm_per_sr": null, "lines": [{"frequency_cm-1": 96, "symmetry": "E2g", "kinetic_energy_and_motion": "Ga 97%"}, {"frequency_cm-1": 219, "symmetry": "E2g", "kinetic_energy_and_motion": "Ti 97%"}, {"frequency_cm-1": 221, "symmetry": "E1g", "kinetic_energy_and_motion": "Ti 100%"}, {"frequency_cm-1": 370, "symmetry": "A1g", "kinetic_energy_and_motion": "Ti 100%"}], "optical_modes_by_where_symmetry_allows_them": {"Raman": "A1g + E1g + 2E2g", "infrared": "2A2u + 2E1u", "neither Raman nor infrared": "2B1g + 2B2u + 2E2u"}}, "structure": {"cell": {"a": 2.998, "c": 13.253}, "sites": [["Ti", "4f", "1/3", "2/3", 0.5869], ["Ga", "2c", "1/3", "2/3", 0.25], ["N", "2a", 0, 0, 0]], "relaxed_in": "r²SCAN", "starting_structure": "a calculated one from the Materials Project"}, "ground_state": {"method": "r²SCAN", "program": "dft", "energy_above_hull_meV_per_atom": 0, "magnetic_order": "none"}, "notes_on_the_results": {"notes": ["In r²SCAN the crystal has no gap, so any laser would be in resonance.", "A separate calculation of its harmonic spectrum, by frozen waves, found no imaginary mode at its own wavevectors."]}, "run_times": {"this_property": ["r²SCAN DFPT Γ-point phonons with their ground state (8 atoms, 1,156 k-points): 3.5 min on 16 vCPUs (AMD EPYC)."]}}